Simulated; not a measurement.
{"formula": "Cs3MnO4", "space_group": "Imm2", "property": "magnetic ordering temperature, exchange couplings and magnons", "method": {"name": "r²SCAN+U (U = 1.7 eV on Mn) fit to collinear orders' energies, with a classical Monte Carlo", "program": "The DFT code and UppASD 6.0.2", "known_error": "On oxides and fluorides with a U it was mostly too low, and came within a quarter of the measured ordering temperature for 7 of 9 in our first test but only 1 of 11 in a second, where it gave 0.1 to 2 times the measured one, and it was far too high for a ferromagnetic iodide."}, "notes": ["These values belong to the calculated collinear order, which may well not be the real one, and another order would have others.", "The couplings are from the energies of collinear orders, with the relaxed crystal held. 16 runs were made, in cells of up to 32 atoms. The k-meshes have 12 to 30 points.", "The model leaves out anisotropy, which can hold a collinear order against a small gain.", "The Curie–Weiss temperature is much rougher than an ordering temperature, and can have the wrong sign where couplings compete.", "A coupling's neighbours are the number of such pairs that an atom of its first site has, on average.", "With the same couplings, quantum spins S would have mean-field and Curie–Weiss temperatures (S + 1)/S times as large as these classical ones.", "With a U the couplings and magnons may still be too strong. Classical spins order too low, which can hide that in the temperature.", "The remaining notes are on the crystal's structure and ground state.", "In our tests on oxides, the gap in r²SCAN with a U missed measured ones by 0.5 eV on average, and was about as often too wide as too narrow.", "r²SCAN+U can choose the wrong magnetic order, or give one to a crystal that really has none."], "caution": "Some of these results are doubtful; see the notes after them.", "values": {"curie_temperature_K": null, "mean_field_temperature_K": null, "curie_weiss_temperature_K": 0.27, "model_keeps_the_order": false, "magnon_bandwidth_meV": null, "mean_spins_with_what_they_induce_μB": {"Mn": 2.0}, "chief_couplings": [{"pair": "Mn–Mn", "distance_Å": 6.32, "neighbours": 2, "J_meV": -0.14}, {"pair": "Mn–Mn", "distance_Å": 6.38, "neighbours": 8, "J_meV": 0.05}, {"pair": "Mn–Mn", "distance_Å": 6.73, "neighbours": 2, "J_meV": -0.03}, {"pair": "Mn–Mn", "distance_Å": 9.23, "neighbours": 4, "J_meV": 0.0}]}, "structure": {"cell": {"a": 6.317, "b": 8.826, "c": 6.728}, "sites": [["Cs", "2a", 0, 0, 0], ["Cs", "4d", 0, 0.2401, 0.5094], ["Mn", "2b", 0, 0.5, 0.9607], ["O", "4c", 0.2829, 0, 0.3119], ["O", "4d", 0, 0.3404, 0.1009]], "relaxed_in": "r²SCAN+U (U = 1.7 eV on Mn)", "starting_structure": "a calculated one, made by putting other elements into a structure from the Materials Project or the Crystallography Open Database and relaxing it with the learned potential PET-OMat"}, "ground_state": {"method": "r²SCAN+U", "program": "dft", "energy_above_hull_meV_per_atom": 32, "magnetic_order": "ferromagnetic", "kind_of_order_is_decided_in_this_method": false}, "notes_on_the_results": {"notes": ["They are fitted to E = −Σ J e·e over pairs of unit vectors, so a positive J favours parallel spins. There are 5 couplings, out to 9.2 Å, which take in those of longer bonds. Of the couplings, 1 is too small to tell from none, and taken as none. The fit misses the energies by 0.00 meV per spin, where those energies span 0.52 meV per spin. One of the orders lies 0.14 meV per spin below the calculated order.", "All of one atom's couplings add up to: Mn +0.07 meV.", "Cooled in UppASD, the model ends in a spiral or canted state, 0.14 meV per spin below this order. That gain is 80.0% of the cooled state's energy. In that state the Mn–Mn pairs at 6.32 Å that are parallel in this order have a mean cosine of −1.00, and the Mn–Mn pairs at 6.38 Å that are parallel in this order have a mean cosine of 0.00.", "In a classical Monte Carlo (UppASD) the cooled state orders at 0.47 K, against 1.3 K in mean field. Since that state isn't the collinear order that was calculated, neither of its temperatures is given as a value. In one direction its order has next to no stiffness, since its layers or chains are hardly coupled or since couplings cancel, and a lone layer or chain of such spins never quite orders. So the Monte Carlo's figure is only an estimate: the temperature at which the order spreads across the finite sample that was simulated, or across one of its layers. Whether and where the real crystal orders would depend on its anisotropy and on quantum fluctuations, which are left out.", "The remaining notes are on the crystal's structure and ground state.", "The crystal lies 32 meV per atom above another structure of this formula, one built by analogy with a form of Cs₃NbO₄, in space group Pnma.", "The magnetic order is undecided, since the lowest states are too close to rank with confidence.", "The gap depends on the order: in r²SCAN+U and on the same k-points, another state, with opposed spins and no net moment, has a gap that is 0.09 eV wider."]}, "run_times": {"this_property": ["r²SCAN+U single point, 12 runs (spin-polarised): from 31 s (16 atoms, 24 k-points) to 1.7 min (32 atoms, 12 k-points) on 4 vCPUs (Intel Xeon), summing to 12 min.", "r²SCAN+U single point, 4 runs (32 atoms, spin-polarised): from 16 s (18 k-points) to 26 s (16 k-points) on 16 vCPUs, summing to 86 s.", "UppASD, classical Heisenberg Monte Carlo temperature scan with the model's ground state (1 spin and 8 couplings per cell, supercells of some thousands of spins): 53 s on 16 vCPUs (AMD EPYC).", "Together these used 84 vCPU-minutes."]}}